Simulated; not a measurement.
{"formula": "Cs2Co3S4", "space_group": "Ibam", "property": "band gap and magnetic moments under pressure", "method": {"name": "r²SCAN, from cells of slightly less and more volume with the shape and atoms relaxed, at 0 K", "program": "dft", "known_error": "In our tests of r²SCAN on nine mostly stiff crystals without moments, the gap's dE/d ln V was on average 1.0 eV from the measured one and its dE/dP 7 meV per GPa, though a soft crystal's error per GPa can be many times that, and those tests say nothing of a magnet's slopes."}, "notes": ["The remaining notes are on the crystal's structure and ground state.", "r²SCAN's large moments can open a gap in a chalcogenide or pnictide of Fe, Co or Ni that is really a metal, as FeSe is, though a real gap may also be over twice as wide.", "r²SCAN can choose the wrong magnetic order, or give one to a crystal that really has none."], "caution": "The crystal's structure or ground state is in some doubt; see the notes after the results.", "structure": {"cell": {"a": 5.679, "b": 11.233, "c": 13.86}, "sites": [["Cs", "8j", 0.2357, 0.3789, 0], ["Co", "4a", 0, 0, 0.25], ["Co", "8g", 0, 0.2656, 0.25], ["S", "16k", 0.2233, 0.133, 0.1616]], "relaxed_in": "r²SCAN", "starting_structure": "a measured one from the Crystallography Open Database"}, "values": {"gap_slope_with_pressure_meV_per_GPa": -62.2, "gap_slope_with_log_volume_eV": 2.1, "least_direct_gap_slope_with_log_volume_eV": 2.22, "log_moment_slope_with_log_volume": 0.3, "hydrostatic_bulk_modulus_GPa": 33.7}, "ground_state": {"method": "r²SCAN", "program": "dft", "energy_above_hull_meV_per_atom": 0, "band_gap_eV": 0.73, "magnetic_order": "antiferromagnetic"}, "notes_on_the_results": {"notes": ["With 2% less and more volume (steps of 0.02 in ln V), and the shape and atoms relaxed, in the same magnetic order, the pressure changes by +0.71 and −0.64 GPa, which is a bulk modulus of 33.7 GPa. Each 1% of volume changes a by 0.30%, b by 0.29% and c by 0.41%.", "The r²SCAN gap changes by −43 meV when squeezed and by +41 meV when stretched, so dE/d ln V is 2.10 eV and dE/dP is −62.2 meV per GPa.", "The least direct gap changes by −46 meV when squeezed and by +43 meV when stretched, so its dE/d ln V is 2.22 eV and its dE/dP is −66.0 meV per GPa.", "The integral of the spin density's size, which is 0.84 μB per atom, changes by −0.63% when squeezed and by +0.59% when stretched, so d ln m/d ln V is 0.30.", "The remaining notes are on the crystal's structure and ground state.", "Learned potentials relaxed some other structures of this formula and put them higher, and DFT didn't calculate them, so one may still be lower.", "A non-collinear magnetic order, of which none was calculated, is likely to be lower."]}, "run_times": {"this_property": ["r²SCAN relaxation in a fixed cell, 6 runs (18 atoms, 135 k-points, spin-polarised): from 49 s (1 step) to 87 s (3 steps) on 16 vCPUs (AMD EPYC), summing to 6.8 min.", "r²SCAN single point with band energies, 3 runs (18 atoms, 135 k-points, bands at 44 k-points, spin-polarised): 60 to 65 s each on 16 vCPUs (AMD EPYC), summing to 3.1 min.", "Together these used 2.6 vCPU-hours."]}}